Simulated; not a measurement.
{"formula": "Sr3CaHf4O12", "space_group": "Pm", "property": "point defect", "of": {"defect": "La on Ca's site"}, "method": {"name": "HSE06 supercell at one k-point, with the atoms held where r²SCAN left them after a search in PBEsol, and corrected for its size", "program": "VASP 6.6.1, with our DFT code for the band gap and the permittivities, and pydefect 0.10.1 for the correction"}, "notes": ["Charges from +1 to −1 were calculated, in a supercell of 80 atoms whose images lie 11.4 Å apart. There, at one mean-value k-point, away from Γ, VASP relaxed ten defect structures with PBEsol, and then, with r²SCAN, the best at each charge that the defect held. A relaxation stops, often at its first step in the second functional, once it is predicted to gain under 4 meV more in the first or 8 meV in the second, and that gain is counted. One that runs out of steps may have up to 50 meV left. The size correction (after Kumagai and Oba) uses a static permittivity of 26 to 33 by axis.", "Only the nearest neighbours are listed, so longer bonds may be left out.", "The remaining notes are on the crystal's structure and ground state.", "The gap in r²SCAN is typically 20 to 30% too narrow, by our tests."], "caution": "Some of these results are doubtful; see the notes after them.", "values": {"host_band_gap_eV": 5.91, "stable_charges": null, "transition_levels": [{"charges": "+1/0", "above_valence_band_eV": null, "below_conduction_band_eV": null}]}, "structure": {"cell": {"a": 5.718, "b": 8.121, "c": 5.782, "beta": 90.16}, "sites": [["Sr", "1a", 0, 0, 0], ["Sr", "1a", 0.4846, 0, 0.507], ["Sr", "1b", 0.4981, 0.5, 0.4436], ["Ca", "1b", 0.9856, 0.5, 0.9306], ["Hf", "2c", 0.4928, 0.2525, 0.9738], ["Hf", "2c", 0.9938, 0.2519, 0.4712], ["O", "1a", 0.5635, 0, 0.9655], ["O", "1a", 0.9202, 0, 0.4485], ["O", "1b", 0.0655, 0.5, 0.5124], ["O", "1b", 0.3994, 0.5, 0.9856], ["O", "2c", 0.2092, 0.2093, 0.757], ["O", "2c", 0.2846, 0.2158, 0.2631], ["O", "2c", 0.7085, 0.2872, 0.6882], ["O", "2c", 0.7877, 0.3009, 0.1794]], "relaxed_in": "r²SCAN", "starting_structure": "a calculated one from the Materials Project"}, "ground_state": {"method": "r²SCAN", "program": "our DFT code", "energy_above_hull_meV_per_atom": 8, "magnetic_order": "none"}, "notes_on_the_results": {"notes": ["VASP then ran HSE06 on two of the defect's structures and on the perfect cell, with the atoms held. Those are the states that were stable in r²SCAN or might become so, with any other spin that lay lowest in PBEsol but that neither of the two could hold, and the hybrid hasn't tested any other charge. The valence-band top is the perfect cell's highest level, moved by r²SCAN's step from its k-point to the true top, and the gap of 5.9 eV is HSE06's by our DFT code. These values leave out spin–orbit coupling, which narrows the ground state's gap by 0.09 eV.", "The study in r²SCAN has these doubts. At a charge of 0 the electron settles on La, whose empty 4f levels r²SCAN puts too low, so that charge's energy and levels aren't settled. The hybrid ran only on its structures, so a level beside a charge of 0 isn't settled here either.", "As the Fermi level rises through the gap, the defect's charge seems to go from +1 to 0. (+1/0) isn't settled: at a charge of 0, the study in r²SCAN, with self-interaction taken out, traps its electron, and the hybrid binds it less than that study does, and by under 0.6 eV if at all, on a structure from that study. It isn't known whether the defect can turn negative.", "Counting from the valence-band top, the study from r²SCAN's energies, in the same gap, has (+1/0) at 5.32 eV. That study's energy at a charge of 0 isn't plain r²SCAN's, whose self-interaction tends to spread a carrier. The trapped electron's energy is taken from its orbital, as calculated in the same structure without that carrier. Not all of that study's levels are settled.", "At a charge of +1, it has 8 O at 2.43 to 2.80 Å, where Ca had 8 O at 2.39 to 2.87 Å.", "With self-interaction taken out, the study in r²SCAN traps an electron 0.59 eV from the conduction-band bottom, at a charge of 0. Methods can differ by half an eV or more on such a carrier, even on one structure.", "Where La has a partly filled d or f shell, its levels are less sure, since its structures and spins come from semilocal functionals, and a hybrid too can misplace such a shell. At a charge of −1 the extra electrons spread widely from each of the search's usual starting structures that settled in PBEsol, whose conduction band lies too low. So four distorted starting structures were relaxed again at a k-point where that band lies 0.17 eV higher. The lowest structure that kept those electrons localised gave no such state back at the usual k-point, with its atoms held. A DX centre isn't ruled out.", "These further numbers aren't settled. A state at a charge of 0 isn't counted, since a carrier is bound less than in r²SCAN with its self-interaction taken out. If it is counted, then by HSE06's own states, at +1 and 0, (+1/0) lies 0.32 eV inside the conduction band.", "No starting structure put a second electron into the first one's distortion, so a state with two may lie lower than any here, which would deepen its level or add one.", "HSE06 often makes so wide a gap too narrow, by a few tenths of an eV or, in the widest, by over 2 eV, so levels may lie further from one edge or both than is given, and one just inside the true gap may be missed."], "on_the_method": {"known_error": "Twenty donors' levels were 0.13 eV from measured ones on average, but the eight deeper than 0.1 eV were 0.3 off and the worst 1.2."}}, "run_times": {"this_property": ["Our DFT code, r²SCAN single point (20 atoms, 36 k-points): 29 s on 4 vCPUs (Intel Xeon).", "Our DFT code, HSE06 single point with band energies (20 atoms, 24 k-points, bands at 1 k-point): 89 s on 16 vCPUs (Intel Xeon).", "Our DFT code, r²SCAN single point with band energies (20 atoms, 64 k-points, bands at 4 k-points): 43 s on 4 vCPUs (Intel Xeon).", "Our DFT code, r²SCAN DFPT Γ-point phonons, permittivity and Born charges with their ground state (20 atoms, 36 k-points, further k-points of its own for the field's response): 1.8 min on 16 vCPUs (Intel Xeon).", "pydefect, finite-size charge corrections, 18 runs: 1 to 4 s each on 4 vCPUs, summing to 36 s.", "Its runs, timed or not, include those on the perfect crystal, and the semilocal search for the defect's structures."]}}